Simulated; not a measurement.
{"fragment": "N2", "formula": "N2", "face": "NiSi(111)", "about": "Part of a network of reactions for the thermal atomic layer deposition of NiSi on itself. The slab was cut from the crystal at rev-vdW-DF2's lattice (a = 5.156, b = 3.364, c = 5.600 Å), and is 8.2 Å thick, with its lowest 57% of atoms held and Ni and Si outermost. In rev-vdW-DF2 it had the lowest surface energy, by only 1 to 3%, of 39 endings of 9 low-index faces that aren't polar, each in its smallest cell, at chemical potentials midway between those of the film's equilibria with its two neighbouring solids. In rev-vdW-DF2's tests of this slab with Cl, CO and an adatom, a finer k-mesh than the energies' moved an energy of adsorption by up to 0.01 eV (0.8%), a wider cell (where the site was the same) by 0.009 eV (0.7%), and more held layers by 0.03 eV (2.3%), where the percentages are of those energies' mean size.", "method": "Plane-wave PAW DFT. rev-vdW-DF2 made the structures and vibrations, from starts that learned potentials proposed, and r²SCAN+rVV10, optB88-vdW and RPBE are single points on those structures. optB88-vdW is close kin to rev-vdW-DF2, so their agreement shows little, and RPBE has no dispersion, so it binds large fragments too weakly. A star marks what is adsorbed. Each fragment is alone in its cell on a clean face, where a film that grows is crowded and rough. Energies are electronic, with no zero-point energy unless they say so. The slab is Ni42Si48, with its lowest 51 atoms held, in a cell of 1.16 nm² by 25 Å, with a dipole correction. Its k-mesh is 2×2 shifted for structures and 3×3 shifted for energies, which are extrapolated from a Gaussian smearing of 0.2 eV. Each energy had a search for lower electronic states. rev-vdW-DF2's also tested for a magnet, and the other methods have spin only where it found one. Free molecules and solids were relaxed in rev-vdW-DF2 too, in cells and meshes of their own, and each method has one cutoff for them and the slab. Atoms count as bonded within 1.22 times the sum of their covalent radii plus 0.1 Å, and hollows of different stacking aren't told apart. Wavenumbers are with the slab held still, so by the reduced mass the stretch of a bond to one of its atoms is too low, by up to about half where that atom is much the lighter.", "search": "The learned potential PET-MAD relaxed 40 starts, which were made by docking it at random sites. It then tried 16 changes to the lowest. Another learned potential relaxed 48 more starts. DFT relaxed 6 of the proposed structures. Its state came from none of those searches' starts, but from a second search or a saddle's descent.", "known_errors": ["Against 9 binding energies of H, O and small molecules on Ru, Rh and Ir, derived from measurements, the mean absolute error was 0.33 eV (29% of the mean size) in rev-vdW-DF2, 0.49 (43%) in r²SCAN+rVV10, 0.33 (29%) in optB88-vdW and 0.29 (25%) in RPBE. In rev-vdW-DF2, all of them were too strong. RPBE's error is mostly that of NH₃ and two alkanes, which it binds too weakly or not at all. In rev-vdW-DF2, 7 differences between them of over 0.2 eV (0.61 on average) were 25% off, and 100% had the right sign. So rev-vdW-DF2 missed our pass mark (0.2 eV and 25%, with differences under 50% off and 85% right in sign). Trends between faces are barely tested. No measured case had a halogen, a precursor or a large ligand, or was on Mo or a compound.", "A random 75 early fragments were searched again, about three times as hard and from another seed. In rev-vdW-DF2 that found a state over 0.1 eV lower (3% of a mean formation energy) in 6 of them, by at most 0.8 eV. The larger ones among them had had about 50 to 65 starts on PET-MAD, where later ones have 112."], "adsorption_energy_eV": {"reaction": "N2(g) → N2*", "rev-vdW-DF2": -0.29, "r²SCAN+rVV10": -0.42, "optB88-vdW": -0.25, "RPBE": 0.59, "range": "1.01 eV, 261% of their mean size (0.17 eV without RPBE)", "signs": "differ, but only by RPBE's"}, "formation_energy_eV": {"reaction": "2 NH3(g) → N2* + 3 H2(g)", "rev-vdW-DF2": 1.4, "r²SCAN+rVV10": 1.57, "optB88-vdW": 1.3, "RPBE": 2.2, "range": "0.90 eV, 56% of their mean size (0.27 eV without RPBE)", "signs": "agree"}, "desorption": {"about": "Whole, by detailed balance with an ideal gas, assuming that every collision sticks with no barrier, on 15 sites a nm². It may react sooner. The adsorbate's atoms vibrate harmonically on a rigid slab, with imaginary modes and those under 50 cm⁻¹ raised to that, which understates the entropy of what is loosely bound.", "°C": [200, 300, 400], "rev-vdW-DF2_zero_point_change_on_adsorbing_eV": 0.06, "unbound_at_this_structure_or_too_weakly_bound_for_a_rate_in": ["rev-vdW-DF2", "r²SCAN+rVV10", "optB88-vdW", "RPBE"]}, "in_rev-vdW-DF2": {"bonded": "N to 1 Ni and 1 Si; N to 2 Si", "bonds_to_the_slab_Å": {"N1–Si(s)": [1.8], "N1–Ni(s)": [1.94], "N2–Si(s)": [1.8, 1.83]}, "own_bonds_Å": {"N1–N2": 1.38}, "bader_charge_e": -2.27, "bader_charges_e": {"N1": -0.97, "N2": -1.31}, "work_function_eV": {"clean": 4.92, "with_it": 5.02}, "d_band_centre_of_the_bonded_atoms_when_clean_eV": -1.9, "largest_move_of_a_slab_atom_Å": 0.43, "wavenumbers_cm-1": "355 369 462 524 684 942", "poses_and_their_eV_above_it_on_the_structures_mesh": [["N to 1 Ni and 1 Si; N to 2 Si", 0.0], ["no bond to the slab", 0.14], ["N to 1 Ni", 0.28]], "structure_Å": "N1 0.00 0.00 0.56; N2 1.26 0.54 0.55; Si(s) -0.25 -1.51 -0.38; Ni(s) -1.27 1.11 -0.39; Si(s) 1.02 2.12 -0.35; Si(s) 2.63 -0.27 -0.30"}, "run_times": ["a search for a fragment's poses with the learned potential PET-MAD (92 atoms): 271 s on 16 vCPUs (AMD EPYC).", "relaxations with a learned potential, and not DFT (92 atoms): 7 s on one shared H100.", "rev-vdW-DF2 relaxation of a slab, 7 runs (90 to 92 atoms): 40 to 234 s each on 16 vCPUs (AMD EPYC).", "rev-vdW-DF2 single point on a slab, with a search for lower electronic states, 3 runs (90 to 92 atoms): 27 to 343 s each on 16 vCPUs (AMD EPYC).", "r²SCAN+rVV10 single point on a slab, with a search for lower electronic states, 2 runs (90 to 92 atoms): 126 to 128 s each on 16 vCPUs (AMD EPYC).", "optB88-vdW single point on a slab, with a search for lower electronic states, 2 runs (90 to 92 atoms): 44 to 79 s each on 16 vCPUs (AMD EPYC).", "RPBE single point on a slab, with a search for lower electronic states, 2 runs (90 to 92 atoms): 29 to 30 s each on 16 vCPUs (AMD EPYC).", "rev-vdW-DF2 force constants of an adsorbate by finite differences in the DFT code (92 atoms): 301 s on 16 vCPUs (AMD EPYC)."]}